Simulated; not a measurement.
{"material": "amorphous Ge₅₀Se₅₀", "family": "selector and phase-change alloys", "design": {"base": "Ge", "second": "Se", "second_percent": 50, "third": null, "third_percent": 0, "fourth": null, "fourth_percent": 0}, "nominal_atomic_percent": {"Ge": 50.0, "Se": 50.0}, "method": "One cell of this glass, which learned potentials quenched from the melt and DFT then relaxed. One cell's values scatter about the glass's. The melts were cooled under a load, which was chosen to bring six trial glasses near their measured densities. So fast a quench leaves more disorder than a real glass has, and the composition may really crystallise or unmix. VASP then calculated the cells in r²SCAN+rVV10 at one k-point, without spin. A learned potential proposes how the ions follow a strain or a field, and directions in which it slides are pinned. That can leave one cell's modulus a fifth too high. The moduli are Voigt's averages, an upper bound. Neighbours are counted within 0.4 Å of the sum of their covalent radii but not across four-membered rings, and their means are over the atoms. The mean bond length averages each kind of bond's median. The formation energy is from the elements' crystals and molecules, with no correction. The electrons' responses are plain r²SCAN's. The spectrum is of independent electrons on a finer mesh, with the empty bands raised by HSE06's shift. Tauc's line is fitted where α is 100,000 to 400,000 per cm. The index is at 1550 nm, from that spectrum alone. The index leaves out the defects' absorption, below the Tauc gap or under 0.25 eV in r²SCAN. A nearly gapless cell's index can be a fifth from the others'.", "check_against_measurements": {"summary": "Against measurements on chalcogenide films and glasses, this method's mean error, and its root-mean-square error in a change, were: density 3% low and 4% (32 cases, and 1 with no value); Young's modulus 14% low and 20% (32 cases); index 7% high and 11% (18 cases); dielectric constant κ 4% high and 24% (8 cases, and 2 with no value); Tauc gap 22% low and 29% (27 cases). Over amorphous materials of all sorts, they were 1% high and 2% for 50 bond lengths, and 1% high and 13% for 53 coordination numbers. Between like materials the Tauc gap did no better than predicting no change. There were too few cases to judge dielectric constant κ. No formation energy or thermal conductivity was compared.", "properties": {"density": {"bar": "met", "least_change_taken_as_resolved": "10%"}, "Young's modulus": {"bar": "missed, with an error in a change of 20%, against a bar of 13% and 44% for predicting no change", "least_change_taken_as_resolved": "22%"}, "refractive index": {"bar": "missed, with an error in a change of 11%, against a bar of 3.5% and 22% for predicting no change", "least_change_taken_as_resolved": "13%"}, "mean bond length": {"bar": "missed, with an error in a change of 2.7% among films, against a bar of 2% and 22% for predicting no change", "least_change_taken_as_resolved": "4%"}, "mean coordination number": {"bar": "missed, with an error in a change of 13% (15% among films), against a bar of 10% and 69% for predicting no change", "least_change_taken_as_resolved": "17%"}}, "failed": {"Tauc gap, between like materials": "an error in a change of 29%, against a bar of 9% and 24% for predicting no change"}}, "atoms_in_the_cell": {"Ge": 50, "Se": 50}, "density_g_per_cm3": 4.782, "youngs_modulus_gpa": 35.489, "mean_coordination": 2.96, "mean_bond_length_angstrom": 2.464, "formation_energy_ev_per_atom": -0.12, "static_dielectric_constant": 18.406, "refractive_index": 3.618, "tauc_gap_ev": 0.816, "bulk_modulus_gpa": 26.006, "shear_modulus_gpa": 13.944, "electronic_dielectric_constant": 10.905, "hse06_gap_between_levels_at_gamma_ev": 0.774, "failures": [], "structure_from_the_learned_potential": {"cubic_cell_side_angstrom": 13.823, "positions_angstrom": {"Ge": [[12.688, 3.23, 12.186], [4.424, 2.598, 8.964], [0.884, 13.804, 8.729], [6.871, 11.845, 12.557], [2.753, 6.262, 4.917], [11.634, 12.353, 6.452], [11.138, 7.258, 11.575], [2.78, 11.134, 12.74], [8.1, 9.027, 10.505], [11.866, 2.852, 5.115], [7.295, 4.801, 7.493], [9.605, 3.309, 9.629], [5.742, 1.174, 10.44], [11.489, 10.008, 5.484], [0.849, 0.407, 4.391], [11.39, 11.663, 10.092], [3.936, 4.769, 3.302], [5.137, 11.914, 9.038], [5.96, 12.881, 2.129], [3.298, 13.154, 7.81], [4.827, 7.444, 5.558], [12.433, 7.967, 1.395], [4.897, 10.914, 11.286], [11.606, 1.326, 7.089], [13.525, 4.747, 5.315], [4.572, 5.007, 13.396], [13.451, 8.405, 5.442], [8.706, 6.657, 11.163], [10.259, 0.764, 12.928], [6.09, 10.334, 7.449], [8.813, 6.294, 1.544], [13.259, 10.692, 12.446], [13.305, 7.385, 8.462], [13.03, 5.669, 11.783], [13.05, 1.646, 10.216], [2.044, 9.967, 2.311], [11.419, 13.414, 3.189], [2.158, 7.797, 12.758], [8.44, 9.962, 8.132], [9.138, 1.504, 5.602], [2.567, 1.776, 12.242], [0.303, 0.474, 0.618], [3.412, 0.85, 3.827], [4.366, 2.426, 0.256], [5.176, 11.055, 5.299], [6.746, 5.838, 5.208], [7.786, 0.349, 13.128], [6.969, 5.783, 12.977], [1.141, 7.613, 3.549], [8.397, 9.392, 4.252]], "Se": [[6.985, 13.411, 9.246], [9.747, 3.485, 4.295], [1.37, 9.472, 11.248], [5.957, 3.831, 4.26], [5.051, 8.224, 7.786], [10.881, 0.394, 10.593], [4.951, 9.148, 3.861], [10.625, 9.989, 3.247], [7.645, 7.865, 0.218], [1.049, 8.746, 7.36], [4.39, 6.326, 1.575], [8.937, 10.857, 11.832], [11.562, 8.573, 9.553], [3.611, 13.152, 1.846], [11.736, 13.276, 0.511], [2.303, 2.872, 10.048], [0.797, 0.048, 12.049], [7.375, 0.898, 1.587], [12.18, 6.481, 6.408], [8.674, 6.8, 3.935], [5.805, 8.688, 10.959], [1.807, 4.695, 6.452], [9.664, 12.011, 8.179], [0.585, 5.837, 9.828], [5.189, 4.861, 8.664], [0.341, 1.29, 6.685], [3.385, 6.153, 11.625], [11.431, 9.04, 13.18], [3.503, 9.149, 0.386], [0.122, 10.773, 0.979], [4.22, 1.406, 6.933], [12.929, 1.745, 3.219], [8.006, 2.493, 7.659], [13.27, 11.793, 8.258], [4.211, 13.798, 11.717], [2.825, 2.894, 2.278], [11.044, 5.892, 1.006], [9.571, 8.63, 6.478], [6.62, 12.722, 4.417], [6.695, 10.96, 0.999], [11.845, 3.392, 8.521], [0.401, 6.517, 13.781], [2.967, 11.875, 5.762], [0.319, 2.97, 0.156], [7.177, 2.342, 11.89], [9.121, 5.78, 8.819], [10.484, 3.111, 13.134], [7.766, 4.297, 0.901], [13.501, 12.164, 4.029], [0.038, 5.507, 3.094]]}}, "structure_relaxed_by_dft": {"cubic_cell_side_angstrom": 13.807, "positions_angstrom": {"Ge": [[12.644, 3.235, 12.184], [4.351, 2.611, 8.907], [0.911, 13.795, 8.745], [6.808, 11.918, 12.391], [2.874, 6.328, 4.925], [11.592, 12.371, 6.457], [11.156, 7.274, 11.591], [2.767, 11.167, 12.743], [8.075, 9.047, 10.437], [11.366, 3.086, 5.088], [7.296, 4.743, 7.495], [9.539, 3.223, 9.607], [5.668, 1.207, 10.366], [11.575, 9.997, 5.489], [0.741, 0.496, 4.387], [11.371, 11.718, 10.108], [3.958, 4.757, 3.324], [5.076, 11.903, 8.921], [5.832, 12.879, 2.032], [3.219, 13.096, 7.667], [4.992, 7.47, 5.412], [12.5, 7.943, 1.473], [4.845, 10.882, 11.184], [11.517, 1.293, 7.122], [0.018, 4.466, 5.638], [4.595, 5.082, 13.406], [13.546, 8.4, 5.472], [8.73, 6.716, 11.141], [10.207, 0.791, 12.867], [6.169, 10.366, 7.347], [8.893, 6.23, 1.62], [13.166, 10.743, 12.478], [13.332, 7.406, 8.474], [13.02, 5.664, 11.783], [13.033, 1.772, 10.166], [1.98, 9.893, 2.356], [11.337, 13.542, 3.394], [2.107, 7.824, 12.752], [8.475, 9.957, 8.08], [9.189, 1.075, 5.472], [2.509, 1.782, 12.217], [0.183, 0.486, 0.677], [3.323, 0.762, 3.85], [4.32, 2.45, 0.247], [5.293, 11.045, 5.166], [6.808, 5.749, 5.198], [7.737, 0.406, 13.02], [7.001, 5.925, 12.958], [1.157, 7.543, 3.555], [8.527, 9.122, 4.35]], "Se": [[6.949, 13.399, 9.254], [9.336, 2.668, 3.74], [1.31, 9.506, 11.25], [5.964, 3.769, 4.214], [5.173, 8.225, 7.655], [10.882, 0.448, 10.528], [5.163, 9.145, 3.707], [10.651, 9.872, 3.262], [7.775, 7.896, 0.382], [1.111, 8.795, 7.437], [4.384, 6.352, 1.619], [8.893, 10.841, 11.801], [11.614, 8.609, 9.611], [3.479, 13.099, 1.808], [11.573, 13.301, 0.556], [2.266, 2.951, 10.029], [0.745, 0.05, 12.103], [7.159, 0.954, 1.459], [12.36, 6.463, 6.443], [8.906, 6.5, 4.066], [5.791, 8.675, 10.977], [2.196, 4.959, 6.692], [9.644, 12.03, 8.178], [0.631, 5.873, 9.858], [5.231, 4.843, 8.724], [0.285, 1.343, 6.706], [3.374, 6.198, 11.625], [11.416, 9.013, 13.248], [3.468, 9.135, 0.401], [0.13, 10.851, 1.019], [4.211, 1.415, 6.871], [12.74, 1.824, 3.344], [8.06, 2.472, 7.517], [13.243, 11.792, 8.279], [4.103, 13.794, 11.607], [2.83, 2.91, 2.294], [11.133, 5.84, 1.102], [9.72, 8.539, 6.583], [6.686, 12.743, 4.269], [6.514, 10.993, 0.834], [11.796, 3.456, 8.569], [0.424, 6.481, 13.794], [3.07, 11.834, 5.559], [0.208, 2.987, 0.253], [7.086, 2.411, 11.813], [9.111, 5.755, 8.86], [10.398, 3.143, 13.031], [7.742, 4.343, 0.855], [13.444, 12.194, 4.086], [0.072, 5.402, 3.36]]}}, "run_times": ["melt and quench on a learned NEP in LAMMPS, and an anneal on PET-MAD-S 1.6, 6 runs (100 atoms): 1,397 to 1,467 s each on 4 vCPUs (AMD EPYC).", "r²SCAN+rVV10 relaxation in VASP, 6 runs (100 atoms): 383 to 1,181 s each on 16 vCPUs (AMD EPYC, Intel Xeon).", "r²SCAN response to a field in VASP, 4 runs (100 atoms): 1,326 to 2,323 s each on 16 vCPUs (AMD EPYC, Intel Xeon).", "r²SCAN+rVV10 force constants in VASP, 4 runs (100 atoms): 348 to 622 s each on 16 vCPUs (AMD EPYC, Intel Xeon).", "r²SCAN+rVV10 elastic constants in VASP, 6 runs (100 atoms): 581 to 1,309 s each on 16 vCPUs (Intel Xeon).", "HSE06 levels in VASP, 4 runs (100 atoms): 147 to 205 s each on 16 vCPUs (AMD EPYC, Intel Xeon).", "r²SCAN optical spectrum in VASP, 4 runs (100 atoms): 354 to 462 s each on 16 vCPUs (AMD EPYC, Intel Xeon)."]}